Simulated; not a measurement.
{"formula": "TiW2Si6", "space_group": "C222", "property": "orbital make-up of the electronic states", "method": {"name": "r²SCAN, with Löwdin's projections of the states", "program": "our DFT code", "known_error": "In our tests on 61 crystals, our DFT code and VASP agreed within 0.05 eV on a centre and 1 point on a share nine times in ten, but another choice of orbitals often changes a share by 10 to 60% of itself, and typically moves a centre by 0.1 eV, or by 0.3 for an early metal's d and 0.7 for a metal's p."}, "notes": ["Our DFT code projects the states on free atoms' orbitals, made orthogonal by Löwdin's method, and our own script averages over energy, so counts and shares are approximate.", "A shell's centre is the mean energy of the middle 80% of its filled states, over all its element's atoms, and its marks are the means around their 10% and 90% points. Its count includes its share of the bonds, so a formally empty shell has one too.", "Energies are from the Fermi level, and states are counted down to −17 eV. A shell may have gaps between its marks, so its centre is a mean and needn't be a level. Weight in a distant band can pull a mark far out, and the centre too.", "Densities of states are of both spins, and are converged to about 5%, except beside narrow peaks and in dips. Those at the Fermi level are averaged over about 0.1 eV, so beside a steep edge they take in its tail.", "The rest of the states lies in shells that aren't named, such as most elements' outer s, or in no orbital, as between the atoms. Most metals' empty p shells aren't projected on, so their neighbours' counts and shares take in part of that weight.", "These states are calculated without spin–orbit coupling, which would split W 5d."], "values": {"filled_shells": {"Ti 3d": {"electrons_per_atom": 3.3, "centre_eV": -2.38, "lower_mark_eV": -6.8, "upper_mark_eV": -0.4}, "W 5d": {"electrons_per_atom": 5.4, "centre_eV": -3.5, "lower_mark_eV": -7.8, "upper_mark_eV": -1.0}, "Si 3p": {"electrons_per_atom": 2.7, "centre_eV": -5.09, "lower_mark_eV": -10.4, "upper_mark_eV": -2.0}}, "states_at_the_fermi_level_per_eV_per_atom": 0.32, "mean_states_per_eV_per_atom_in_ranges_from_the_fermi_level": {"−1.5 to 0 eV": 0.27, "−0.3 to 0 eV": 0.32, "0 to 0.3 eV": 0.3, "0 to 1.5 eV": 0.25}, "shares_at_the_fermi_level_percent": {"W 5d": 37, "Ti 3d": 37, "Si 3p": 17, "the rest": 9}, "states_at_the_fermi_level_per_eV_per_atom_of_its_element": {"Ti 3d": 1.07, "W 5d": 0.54, "Si 3p": 0.082}}, "structure": {"cell": {"a": 4.678, "b": 8.051, "c": 6.455}, "sites": [["Ti", "2a", 0, 0, 0], ["W", "4k", 0.25, 0.25, 0.6675], ["Si", "4g", 0, 0.3437, 0], ["Si", "8l", 0.2432, 0.4184, 0.3308]], "relaxed_in": "r²SCAN", "starting_structure": "a calculated one, made by putting other elements into a structure from the Materials Project or the Crystallography Open Database and relaxing it with the learned potential PET-OMat"}, "ground_state": {"method": "r²SCAN", "program": "our DFT code", "energy_above_hull_meV_per_atom": 30, "magnetic_order": "none"}, "notes_on_the_results": {"notes": ["Within 1.5 eV of the Fermi level the density of states, per eV and atom and averaged over about 0.1 eV, is highest (0.44) at +1.40 eV. Within 1.5 eV of the Fermi level it is lowest (0.048) at +1.00 eV."]}, "run_times": {"this_property": ["Our DFT code, r²SCAN single point with density of states (9 atoms, 486 k-points, 2,560-point k-mesh for the density of states): 26 s on 16 vCPUs (AMD EPYC)."]}}